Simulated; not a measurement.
{"formula": "LaAlO3", "space_group": "R-3c", "property": "point defect", "of": {"defect": "F on O's site"}, "method": {"name": "HSE06 supercell at one k-point, with the atoms relaxed from where r²SCAN left them after a search in PBEsol, and corrected for its size", "program": "VASP 6.6.1, with our DFT code for the band gap and the permittivities, and pydefect 0.10.1 for the correction", "known_error": "Twenty donors' levels were 0.13 eV from measured ones on average, but the eight deeper than 0.1 eV were 0.3 off and the worst 1.2; those tests had no relaxation in the hybrid."}, "notes": ["Charges from +1 to −1 were calculated, in a supercell of 80 atoms whose images lie 10.7 Å apart. There, at one mean-value k-point, away from Γ, VASP relaxed ten defect structures with PBEsol, and then, with r²SCAN, the best at each charge that the defect held. A relaxation stops, often at its first step in the second functional, once it is predicted to gain under 4 meV more in the first or 8 meV in the second, and that gain is counted. One that runs out of steps may have up to 50 meV left. The size correction (after Kumagai and Oba) uses a static permittivity of 26 to 29 by axis.", "Only the nearest neighbours are listed, so longer bonds may be left out.", "The remaining notes are on the crystal's structure and ground state.", "The gap in r²SCAN is typically 20 to 30% too narrow, by our tests."], "caution": "Some of these results are doubtful; see the notes after them.", "structure": {"cell": {"a": 5.368, "c": 13.11}, "sites": [["La", "6a", 0, 0, 0.25], ["Al", "6b", 0, 0, 0], ["O", "18e", 0.4704, 0, 0.25]], "relaxed_in": "r²SCAN", "starting_structure": "a measured one from the Crystallography Open Database"}, "values": {"host_band_gap_eV": 5.42, "stable_charges": null, "transition_levels": [{"charges": "+1/0", "above_valence_band_eV": null, "below_conduction_band_eV": null}]}, "ground_state": {"method": "r²SCAN", "program": "our DFT code", "energy_above_hull_meV_per_atom": 0, "magnetic_order": "none"}, "notes_on_the_results": {"notes": ["VASP then relaxed the perfect cell and two of the defect's structures in HSE06, on the same lattice. The perfect cell's atoms moved by up to 0.03 Å, which gained 0.05 eV, and the defect's structures were given the same moves beforehand. The valence-band top is the perfect cell's highest level, moved by r²SCAN's step from its k-point to the true top. The gap of 5.42 eV is HSE06's by our DFT code on r²SCAN's structure, plus the 0.11 eV by which relaxing widened it at the cell's k-point.", "The study in r²SCAN has these doubts. At a charge of 0 the electron settles on La, whose empty 4f levels r²SCAN puts too low, so that charge's energy and levels aren't settled. The hybrid started only from its structures, so a level beside a charge of 0 isn't settled here either.", "With r²SCAN, VASP also ran the states that are stable or nearly so in a larger supercell, of 200 atoms whose images lie 14.2 Å apart, but at a charge of 0, a carrier that was held in the first cell didn't stay localised there. So they all keep the first cell's energies, of which that state's is less sure than usual.", "As the Fermi level rises through the gap, the defect's charge seems to go from +1 to 0. (+1/0) is shallow: no deeper state of its electron was found, and a hydrogen-like model with a calculated band mass of 0.74 free-electron masses binds it by roughly 0.014 eV. No negative state was found to be stable in the gap (but no starting structure put a second electron into the first one's distortion).", "Counting from the valence-band top, the study from r²SCAN's energies, in HSE06's gap of 5.31 eV on r²SCAN's structure, has (+1/0) at 5.17 eV. That study's energy at a charge of 0 isn't plain r²SCAN's, whose self-interaction tends to spread a carrier. The trapped electron's energy is taken from its orbital, as calculated in the same structure without that carrier. Not all of that study's levels are settled.", "At a charge of +1, it has 2 Al at 2.02 Å and 4 La at 2.58 to 2.93 Å, where O had 2 Al at 1.91 Å and 4 La at 2.50 to 2.87 Å.", "In HSE06 some of the charge is in a band at a charge of 0, so that state is left out.", "The defect's own relaxation in HSE06 gained 0.01 eV at +1.", "Much of the conduction-band bottom lies on La, whose 4f levels r²SCAN misplaces, so the defect's levels are less sure than usual. At a charge of −1 the extra electrons spread widely from each of the search's usual starting structures that settled in PBEsol, whose conduction band lies too low. So three distorted starting structures were relaxed again at a k-point where that band lies 0.27 eV higher. None gave a settled structure with those electrons localised in the gap. A DX centre isn't ruled out.", "These further numbers aren't settled. A state at a charge of 0 isn't counted, since some of the charge is in a band. If it is counted, then by HSE06's own states, at +1 and 0, (+1/0) lies 0.05 eV inside the conduction band. The energy of so spread an electron depends on the cell. At its one k-point, the perfect crystal's lowest empty level lies 0.49 eV above the conduction-band bottom, and the electron gains up to 0.15 eV by exchange with itself.", "HSE06 often makes so wide a gap too narrow, by a few tenths of an eV or, in the widest, by over 2 eV, so levels may lie further from one edge or both than is given, and one just inside the true gap may be missed."]}, "run_times": {"this_property": ["Our DFT code, r²SCAN single point (10 atoms, 108 k-points): 4 s on 4 vCPUs (AMD EPYC).", "Our DFT code, HSE06 single point with band energies (10 atoms, 4×4×4 k-mesh, bands at 1 k-point): 13 s on 16 vCPUs (AMD EPYC).", "Our DFT code, r²SCAN single point with band energies (10 atoms, 6×6×6 k-mesh, bands at 4 k-points): 5 s on 4 vCPUs (AMD EPYC).", "Our DFT code, r²SCAN DFPT Γ-point phonons, permittivity and Born charges with their ground state (10 atoms, 108 k-points, further k-points of its own for the field's response): 20 s on 16 vCPUs (Intel Xeon).", "pydefect, finite-size charge corrections, 20 runs: 2 to 4 s each on 4 vCPUs, summing to 53 s.", "Its runs, timed or not, include those on the perfect crystal, and the semilocal search for the defect's structures."]}}